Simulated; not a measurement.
{"formula": "Sc2Rh5CuSi2", "space_group": "P4/mbm", "property": "Bader charges", "method": {"name": "r²SCAN, with Bader's analysis of the density", "program": "our DFT code", "known_error": "In our tests on over 100 crystals, our DFT code's and VASP's mean charges of an element differed by 0.01 e in the median, and by about 0.3 e at most, in perchlorates, where our DFT code's match a calculation with all the electrons."}, "notes": ["Sites are numbered by element in the order of the structure's list, and are given only where an element's atoms differ by 0.05 e or more.", "A Bader charge is not an oxidation state: in a salt it's usually smaller, and in an alloy it also counts how the atoms share the space.", "Our own script averages the atoms' charges, and gives any maximum of the density on a bond between two like atoms of a non-metal or metalloid to those atoms.", "Electrons between the atoms, as in an electride, count as an atom's unless the density has a maximum there."], "structure": {"cell": {"a": 9.386, "c": 3.339}, "sites": [["Sc", "4g", 0.1714, 0.6714, 0], ["Rh", "2c", 0, 0.5, 0.5], ["Rh", "8j", 0.0693, 0.2056, 0.5], ["Cu", "2a", 0, 0, 0], ["Si", "4g", 0.3705, 0.8705, 0]], "relaxed_in": "r²SCAN", "starting_structure": "a calculated one from the Alexandria database"}, "values": {"mean_charges_e": {"Sc": 1.67, "Rh": -0.98, "Cu": 0.05, "Si": 0.76}, "charges_of_unlike_sites_e": {"Rh1": -1.16, "Rh2": -0.94}, "mean_basin_volumes_Å3": {"Sc": 10.3, "Rh": 18.8, "Cu": 12.5, "Si": 10.0}}, "ground_state": {"method": "r²SCAN", "program": "our DFT code", "energy_above_hull_meV_per_atom": 48, "magnetic_order": "none"}, "run_times": {"this_property": ["Our DFT code, r²SCAN single point with Bader charges (20 atoms, 288 k-points): 37 s on 16 vCPUs (Intel Xeon)."]}}